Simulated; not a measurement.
{"formula": "Rb2LaNb2O7Cl", "space_group": "P4/mmm", "property": "infrared spectrum", "method": {"name": "r²SCAN, from the harmonic vibrations at Γ and the Born charges", "program": "dft", "known_error": "In our tests of r²SCAN on 200 measured infrared and Raman lines of 41 crystals, half of the frequencies were within 1.6% and nine in ten within 7%, soft ones worst, but no intensity was compared with a measurement."}, "notes": ["By symmetry, the optical modes are 4A1g + B1g + 5Eg, seen in Raman spectra alone; 6A2u + 7Eu, seen in infrared spectra alone; and B2u, seen in neither.", "Only a few kinds of bond are examined in naming a mode's motion, so it may also stretch others.", "The lines are at their harmonic, transverse frequencies. Stability away from Γ wasn't calculated. Intensities are areas, averaged over directions and for a mole of the formula as it's written. A relative one has the largest as 100, and is null where symmetry forbids the line. Brackets give the direction of the field that is absorbed. Only the main shares of the kinetic energy are given.", "The remaining notes are on the crystal's structure and ground state.", "The gap in r²SCAN is typically 20 to 30% too narrow, by our tests."], "structure": {"cell": {"a": 3.886, "c": 15.077}, "sites": [["Rb", "2g", 0, 0, 0.3669], ["La", "1a", 0, 0, 0], ["Nb", "2h", 0.5, 0.5, 0.1518], ["O", "1c", 0.5, 0.5, 0], ["O", "2h", 0.5, 0.5, 0.2694], ["O", "4i", 0, 0.5, 0.1233], ["Cl", "1d", 0.5, 0.5, 0.5]], "relaxed_in": "r²SCAN", "starting_structure": "a measured one from the Crystallography Open Database"}, "values": {"infrared_active_lines": 13, "strongest_line_cm-1": 612, "its_intensity_km_per_mol": 4438, "total_intensity_km_per_mol": 14296, "highest_polar_longitudinal_frequency_cm-1": 928, "lines": [{"frequency_cm-1": 32, "symmetry": "Eu (⊥ c)", "relative_intensity": 0, "raman_active": false, "kinetic_energy": "Rb 50%, La 23%, Cl 15%"}, {"frequency_cm-1": 47, "symmetry": "Eg", "relative_intensity": null, "raman_active": true, "kinetic_energy": "Rb 99%"}, {"frequency_cm-1": 56, "symmetry": "Eu (⊥ c)", "relative_intensity": 33, "raman_active": false, "kinetic_energy": "La 50%, O 33%"}, {"frequency_cm-1": 60, "symmetry": "A2u (∥ c)", "relative_intensity": 2, "raman_active": false, "kinetic_energy": "Rb 67%"}, {"frequency_cm-1": 94, "symmetry": "Eu (⊥ c)", "relative_intensity": 5, "raman_active": false, "kinetic_energy": "Cl 78%, Rb 22%"}, {"frequency_cm-1": 95, "symmetry": "A1g", "relative_intensity": null, "raman_active": true, "kinetic_energy": "Rb 93%"}, {"frequency_cm-1": 101, "symmetry": "Eg", "relative_intensity": null, "raman_active": true, "kinetic_energy": "Nb 79%, O 20%"}, {"frequency_cm-1": 139, "symmetry": "A2u (∥ c)", "relative_intensity": 4, "raman_active": false, "kinetic_energy": "Cl 89%"}, {"frequency_cm-1": 143, "symmetry": "A1g", "relative_intensity": null, "raman_active": true, "kinetic_energy": "Nb 67%, O 26%"}, {"frequency_cm-1": 161, "symmetry": "Eu (⊥ c)", "relative_intensity": 78, "raman_active": false, "kinetic_energy": "O 80%, Nb 19%"}, {"frequency_cm-1": 181, "symmetry": "A2u (∥ c)", "relative_intensity": 0, "raman_active": false, "kinetic_energy": "La 57%, Nb 32%"}, {"frequency_cm-1": 181, "symmetry": "Eg", "relative_intensity": null, "raman_active": true, "kinetic_energy": "O 97%"}, {"frequency_cm-1": 189, "symmetry": "Eu (⊥ c)", "relative_intensity": 42, "raman_active": false, "kinetic_energy": "O 72%, Nb 26%"}, {"frequency_cm-1": 197, "symmetry": "Eg", "relative_intensity": null, "raman_active": true, "kinetic_energy": "O 84%, Nb 16%"}, {"frequency_cm-1": 249, "symmetry": "Eu (⊥ c)", "relative_intensity": 10, "raman_active": false, "kinetic_energy": "O 95%"}, {"frequency_cm-1": 277, "symmetry": "B2u", "relative_intensity": null, "raman_active": false, "kinetic_energy": "O 100%"}, {"frequency_cm-1": 305, "symmetry": "B1g", "relative_intensity": null, "raman_active": true, "kinetic_energy": "O 100%"}, {"frequency_cm-1": 451, "symmetry": "A2u (∥ c)", "relative_intensity": 7, "raman_active": false, "kinetic_energy": "O 83%"}, {"frequency_cm-1": 469, "symmetry": "A1g", "relative_intensity": null, "raman_active": true, "kinetic_energy": "O 88%"}, {"frequency_cm-1": 526, "symmetry": "A2u (∥ c)", "relative_intensity": 12, "raman_active": false, "kinetic_energy": "O 95%"}, {"frequency_cm-1": 600, "symmetry": "Eg", "relative_intensity": null, "raman_active": true, "kinetic_energy": "O 98%", "motion": "stretches Nb–O"}, {"frequency_cm-1": 612, "symmetry": "Eu (⊥ c)", "relative_intensity": 100, "raman_active": false, "kinetic_energy": "O 98%", "motion": "stretches Nb–O"}, {"frequency_cm-1": 875, "symmetry": "A2u (∥ c)", "relative_intensity": 28, "raman_active": false, "kinetic_energy": "O 87%", "motion": "stretches Nb–O"}, {"frequency_cm-1": 930, "symmetry": "A1g", "relative_intensity": null, "raman_active": true, "kinetic_energy": "O 84%, Nb 16%", "motion": "stretches Nb–O"}]}, "ground_state": {"method": "r²SCAN", "program": "dft", "energy_above_hull_meV_per_atom": 19, "magnetic_order": "none"}, "notes_on_the_results": {"notes": ["The Born charges, as means over directions and each element's atoms, are 1.35 for Rb, 3.86 for La, 6.15 for Nb, −2.51 for O and −1.33 for Cl. A line's dipole needn't follow from the mean Born charges, since their principal values run from 2.66 to 4.46 for La, from 4.37 to 7.05 for Nb and from −5.46 to −1.12 for O."]}, "run_times": {"this_property": ["r²SCAN DFPT Γ-point phonons, permittivity and Born charges with their ground state (13 atoms, 64 k-points, further k-points of its own for the field's response): 30 s on 16 vCPUs (AMD EPYC)."]}}